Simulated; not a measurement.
{"material": "amorphous Y₀.₆Er₀.₄O₁.₅ on 4H-SiC", "family": "amorphous insulators on GaN and silicon carbide", "design": {"channel": "4H-SiC", "host": "Y", "guest": "Er", "share": 0.4, "nitrogen": 0}, "what": "one periodic stack of amorphous Y₀.₆Er₀.₄O₁.₅ and 4H-SiC(0001), with two interfaces", "formula": "Er15Y23C120H24O69Si120", "method": "Quenched from the melt with the learned potential PET-MAD, and partly relaxed in r²SCAN (our DFT code) with the channel's inner planes held. The barriers use this stack's line-up, HSE06 edges for the channel, and dielectric-dependent PBE0 edges for the vibrating glass. The channel is two mirrored halves, whose backs are capped with hydrogen and face each other across a gap.", "check_against_measurements": {"summary": "Barriers for holes were compared with 18 photoemission values from three groups, mostly of simple oxides on GaN. A change of insulator within one group's values was 0.63 eV off, against 1.03 eV for predicting no change, but among the metal oxides alone it was hardly better than predicting no change. Barriers for electrons failed the same check (1.6 eV off, no better than no change), and oxynitrides, the interface's own dipole and the other properties are unchecked.", "properties": {"barrier for holes": {"bar": "missed, with an error in a change of 0.63 eV, where 0.5 was allowed and predicting no change gives 1.03", "least_change_taken_as_resolved": "0.65 eV"}}, "failed": {"barrier for electrons": "an error in a change of 1.63 eV, against a bar of 0.50 and 1.60 for predicting no change"}}, "known_limit": "Against 12 measured cases on GaN and SiC, ten of this method's conduction edges were within about 0.8 eV, as often high as low. MgO's was about 3 eV too low, and that of an oxide of Al and Ti 1.5 eV too high. So a change in the barrier for electrons between insulators was no better than predicting none. Where our DFT code holds a lanthanide's 4f shell in the core, it uses pslibrary's PAW files with an added f projector. That projector was set by agreement with VASP, so a repeat in VASP isn't wholly independent.", "caveats": ["The learned potential treated Er as Y. DFT has Er with its 4f shell in the core, so the edges leave out any 4f levels.", "By our own rule, a cell is partly crystallised if its cations' strongest Bragg peak is over half a perfect crystal's. Glassy ones have 0.15 to 0.4 of it, and some lie between.", "The hybrid's gaps of these glasses can miss those of real films by about 2 eV either way. Silica's is 9.9 eV against a measured 8.9 (Afanas'ev and Stesmans, 2000), and MgO's barriers on GaN are 2.3 eV for holes and 0.1 for electrons, against a measured 1.2 and 2.8 (Supardan and colleagues, 2019)."], "quench_ps": 13.8, "partly_crystallised": false, "strongest_bragg_peak_of_the_cations": 0.298, "barriers_ev": {"electrons": 0.426, "holes": 2.043}, "r2scan_gap_at_one_k_point_ev": 1.49, "largest_force_left_ev_angstrom": 0.065, "structure_from_learned_potential": {"lattice_angstrom": [[9.228, 5.328, 0.0], [-9.228, 5.328, 0.0], [0.0, 0.0, 45.152]], "sites_fractional": [["Si", 0.9936, 0.4955, 0.6079], ["Si", 0.1672, 0.8334, 0.6076], ["Si", 0.0029, 0.9997, 0.6074], ["Si", 0.1697, 0.3374, 0.607], ["Si", 0.3314, 0.6659, 0.6077], ["Si", 0.3375, 0.1724, 0.6074], ["Si", 0.5096, 0.5041, 0.6066], ["Si", 0.6722, 0.8334, 0.6079], ["Si", 0.4995, 0.9964, 0.6099], ["Si", 0.6645, 0.3259, 0.6072], ["Si", 0.8342, 0.666, 0.6052], ["Si", 0.8328, 0.1646, 0.6074], ["C", 0.1639, 0.6645, 0.5938], ["C", 0.3353, 0.0011, 0.5946], ["C", 0.168, 0.1683, 0.5937], ["C", 0.3377, 0.502, 0.5938], ["C", 0.5016, 0.8322, 0.5947], ["C", 0.5031, 0.3344, 0.5927], ["C", 0.6703, 0.6698, 0.592], ["C", 0.8364, 0.0, 0.5935], ["C", 0.665, 0.1609, 0.5935], ["C", 0.83, 0.4958, 0.5929], ["C", 0.0027, 0.8345, 0.593], ["C", 0.0, 0.3326, 0.5936], ["Si", 0.1659, 0.6662, 0.5516], ["Si", 0.3341, 0.0002, 0.5519], ["Si", 0.1667, 0.1668, 0.5515], ["Si", 0.3341, 0.5005, 0.5515], ["Si", 0.5004, 0.8334, 0.552], ["Si", 0.5006, 0.3335, 0.5511], ["Si", 0.6669, 0.6673, 0.5508], ["Si", 0.8338, 0.9999, 0.5514], ["Si", 0.6659, 0.1652, 0.5516], ["Si", 0.8325, 0.4988, 0.5512], ["Si", 0.0008, 0.8339, 0.5511], ["Si", 0.9998, 0.3332, 0.5515], ["C", 0.1667, 0.5, 0.5373], ["C", 0.3333, 0.8333, 0.5373], ["C", 0.1667, 1.0, 0.5373], ["C", 0.3333, 0.3333, 0.5373], ["C", 0.5, 0.6667, 0.5373], ["C", 0.5, 0.1667, 0.5373], ["C", 0.6667, 0.5, 0.5373], ["C", 0.8333, 0.8333, 0.5373], ["C", 0.6667, 1.0, 0.5373], ["C", 0.8333, 0.3333, 0.5373], ["C", 0.0, 0.6667, 0.5373], ["C", 0.0, 0.1667, 0.5373], ["Si", 0.1667, 0.5, 0.4954], ["Si", 0.3333, 0.8333, 0.4954], ["Si", 0.1667, 1.0, 0.4954], ["Si", 0.3333, 0.3333, 0.4954], ["Si", 0.5, 0.6667, 0.4954], ["Si", 0.5, 0.1667, 0.4954], ["Si", 0.6667, 0.5, 0.4954], ["Si", 0.8333, 0.8333, 0.4954], ["Si", 0.6667, 1.0, 0.4954], ["Si", 0.8333, 0.3333, 0.4954], ["Si", 0.0, 0.6667, 0.4954], ["Si", 0.0, 0.1667, 0.4954], ["C", 0.1667, 0.6667, 0.4814], ["C", 0.3333, 0.0, 0.4814], ["C", 0.1667, 0.1667, 0.4814], ["C", 0.3333, 0.5, 0.4814], ["C", 0.5, 0.8333, 0.4814], ["C", 0.5, 0.3333, 0.4814], ["C", 0.6667, 0.6667, 0.4814], ["C", 0.8333, 0.0, 0.4814], ["C", 0.6667, 0.1667, 0.4814], ["C", 0.8333, 0.5, 0.4814], ["C", 0.0, 0.8333, 0.4814], ["C", 0.0, 0.3333, 0.4814], ["Si", 0.1667, 0.6667, 0.4396], ["Si", 0.3333, 0.0, 0.4396], ["Si", 0.1667, 0.1667, 0.4396], ["Si", 0.3333, 0.5, 0.4396], ["Si", 0.5, 0.8333, 0.4396], ["Si", 0.5, 0.3333, 0.4396], ["Si", 0.6667, 0.6667, 0.4396], ["Si", 0.8333, 0.0, 0.4396], ["Si", 0.6667, 0.1667, 0.4396], ["Si", 0.8333, 0.5, 0.4396], ["Si", 0.0, 0.8333, 0.4396], ["Si", 0.0, 0.3333, 0.4396], ["C", 1.0, 0.5, 0.4258], ["C", 0.1667, 0.8333, 0.4258], ["C", 0.0, 0.0, 0.4258], ["C", 0.1667, 0.3333, 0.4258], ["C", 0.3333, 0.6667, 0.4258], ["C", 0.3333, 0.1667, 0.4258], ["C", 0.5, 0.5, 0.4258], ["C", 0.6667, 0.8333, 0.4258], ["C", 0.5, 1.0, 0.4258], ["C", 0.6667, 0.3333, 0.4258], ["C", 0.8333, 0.6667, 0.4258], ["C", 0.8333, 0.1667, 0.4258], ["Si", 1.0, 0.5, 0.3839], ["Si", 0.1667, 0.8333, 0.3839], ["Si", 0.0, 0.0, 0.3839], ["Si", 0.1667, 0.3333, 0.3839], ["Si", 0.3333, 0.6667, 0.3839], ["Si", 0.3333, 0.1667, 0.3839], ["Si", 0.5, 0.5, 0.3839], ["Si", 0.6667, 0.8333, 0.3839], ["Si", 0.5, 1.0, 0.3839], ["Si", 0.6667, 0.3333, 0.3839], ["Si", 0.8333, 0.6667, 0.3839], ["Si", 0.8333, 0.1667, 0.3839], ["C", 0.1667, 0.6667, 0.3699], ["C", 0.3333, 0.0, 0.3699], ["C", 0.1667, 0.1667, 0.3699], ["C", 0.3333, 0.5, 0.3699], ["C", 0.5, 0.8333, 0.3699], ["C", 0.5, 0.3333, 0.3699], ["C", 0.6667, 0.6667, 0.3699], ["C", 0.8333, 0.0, 0.3699], ["C", 0.6667, 0.1667, 0.3699], ["C", 0.8333, 0.5, 0.3699], ["C", 0.0, 0.8333, 0.3699], ["C", 0.0, 0.3333, 0.3699], ["H", 0.1667, 0.6667, 0.3462], ["H", 0.3333, 0.0, 0.3462], ["H", 0.1667, 0.1667, 0.3462], ["H", 0.3333, 0.5, 0.3462], ["H", 0.5, 0.8333, 0.3462], ["H", 0.5, 0.3333, 0.3462], ["H", 0.6667, 0.6667, 0.3462], ["H", 0.8333, 0.0, 0.3462], ["H", 0.6667, 0.1667, 0.3462], ["H", 0.8333, 0.5, 0.3462], ["H", 0.0, 0.8333, 0.3462], ["H", 0.0, 0.3333, 0.3462], ["Si", 0.0007, 0.5049, 0.9985], ["Si", 0.1669, 0.8397, 0.9984], ["Si", 0.9964, 0.0018, 0.0], ["Si", 0.1706, 0.3351, 0.9982], ["Si", 0.3303, 0.666, 0.9996], ["Si", 0.3367, 0.1753, 0.9987], ["Si", 0.5058, 0.5131, 0.0006], ["Si", 0.661, 0.8396, 0.001], ["Si", 0.5016, 0.007, 0.9989], ["Si", 0.6674, 0.3432, 0.9986], ["Si", 0.8351, 0.6718, 0.0004], ["Si", 0.8345, 0.1712, 0.0083], ["C", 0.1654, 0.6708, 0.013], ["C", 0.3351, 0.0063, 0.0126], ["C", 0.1662, 0.1683, 0.0131], ["C", 0.3327, 0.5018, 0.014], ["C", 0.4944, 0.837, 0.014], ["C", 0.5016, 0.3405, 0.0136], ["C", 0.6711, 0.6768, 0.0148], ["C", 0.8321, 0.0034, 0.015], ["C", 0.6675, 0.1733, 0.0134], ["C", 0.8348, 0.5037, 0.0135], ["C", 0.0014, 0.8382, 0.014], ["C", 0.0034, 0.3383, 0.013], ["Si", 0.1663, 0.6679, 0.0552], ["Si", 0.3331, 0.0006, 0.055], ["Si", 0.1674, 0.1671, 0.0552], ["Si", 0.3333, 0.5, 0.0555], ["Si", 0.498, 0.8333, 0.0557], ["Si", 0.5001, 0.3347, 0.0554], ["Si", 0.6673, 0.6681, 0.056], ["Si", 0.8333, 0.9996, 0.0569], ["Si", 0.6658, 0.1677, 0.0563], ["Si", 0.8336, 0.501, 0.0554], ["Si", 0.0007, 0.8341, 0.0556], ["Si", 0.0017, 0.3352, 0.0562], ["C", 0.1667, 0.5, 0.0696], ["C", 0.3333, 0.8333, 0.0696], ["C", 0.1667, 1.0, 0.0696], ["C", 0.3333, 0.3333, 0.0696], ["C", 0.5, 0.6667, 0.0696], ["C", 0.5, 0.1667, 0.0696], ["C", 0.6667, 0.5, 0.0696], ["C", 0.8333, 0.8333, 0.0696], ["C", 0.6667, 1.0, 0.0696], ["C", 0.8333, 0.3333, 0.0696], ["C", 0.0, 0.6667, 0.0696], ["C", 0.0, 0.1667, 0.0696], ["Si", 0.1667, 0.5, 0.1115], ["Si", 0.3333, 0.8333, 0.1115], ["Si", 0.1667, 1.0, 0.1115], ["Si", 0.3333, 0.3333, 0.1115], ["Si", 0.5, 0.6667, 0.1115], ["Si", 0.5, 0.1667, 0.1115], ["Si", 0.6667, 0.5, 0.1115], ["Si", 0.8333, 0.8333, 0.1115], ["Si", 0.6667, 1.0, 0.1115], ["Si", 0.8333, 0.3333, 0.1115], ["Si", 0.0, 0.6667, 0.1115], ["Si", 0.0, 0.1667, 0.1115], ["C", 0.1667, 0.6667, 0.1255], ["C", 0.3333, 0.0, 0.1255], ["C", 0.1667, 0.1667, 0.1255], ["C", 0.3333, 0.5, 0.1255], ["C", 0.5, 0.8333, 0.1255], ["C", 0.5, 0.3333, 0.1255], ["C", 0.6667, 0.6667, 0.1255], ["C", 0.8333, 0.0, 0.1255], ["C", 0.6667, 0.1667, 0.1255], ["C", 0.8333, 0.5, 0.1255], ["C", 0.0, 0.8333, 0.1255], ["C", 0.0, 0.3333, 0.1255], ["Si", 0.1667, 0.6667, 0.1673], ["Si", 0.3333, 0.0, 0.1673], ["Si", 0.1667, 0.1667, 0.1673], ["Si", 0.3333, 0.5, 0.1673], ["Si", 0.5, 0.8333, 0.1673], ["Si", 0.5, 0.3333, 0.1673], ["Si", 0.6667, 0.6667, 0.1673], ["Si", 0.8333, 0.0, 0.1673], ["Si", 0.6667, 0.1667, 0.1673], ["Si", 0.8333, 0.5, 0.1673], ["Si", 0.0, 0.8333, 0.1673], ["Si", 0.0, 0.3333, 0.1673], ["C", 1.0, 0.5, 0.1811], ["C", 0.1667, 0.8333, 0.1811], ["C", 0.0, 0.0, 0.1811], ["C", 0.1667, 0.3333, 0.1811], ["C", 0.3333, 0.6667, 0.1811], ["C", 0.3333, 0.1667, 0.1811], ["C", 0.5, 0.5, 0.1811], ["C", 0.6667, 0.8333, 0.1811], ["C", 0.5, 1.0, 0.1811], ["C", 0.6667, 0.3333, 0.1811], ["C", 0.8333, 0.6667, 0.1811], ["C", 0.8333, 0.1667, 0.1811], ["Si", 1.0, 0.5, 0.2231], ["Si", 0.1667, 0.8333, 0.2231], ["Si", 0.0, 0.0, 0.2231], ["Si", 0.1667, 0.3333, 0.2231], ["Si", 0.3333, 0.6667, 0.2231], ["Si", 0.3333, 0.1667, 0.2231], ["Si", 0.5, 0.5, 0.2231], ["Si", 0.6667, 0.8333, 0.2231], ["Si", 0.5, 1.0, 0.2231], ["Si", 0.6667, 0.3333, 0.2231], ["Si", 0.8333, 0.6667, 0.2231], ["Si", 0.8333, 0.1667, 0.2231], ["C", 0.1667, 0.6667, 0.237], ["C", 0.3333, 0.0, 0.237], ["C", 0.1667, 0.1667, 0.237], ["C", 0.3333, 0.5, 0.237], ["C", 0.5, 0.8333, 0.237], ["C", 0.5, 0.3333, 0.237], ["C", 0.6667, 0.6667, 0.237], ["C", 0.8333, 0.0, 0.237], ["C", 0.6667, 0.1667, 0.237], ["C", 0.8333, 0.5, 0.237], ["C", 0.0, 0.8333, 0.237], ["C", 0.0, 0.3333, 0.237], ["H", 0.1667, 0.6667, 0.2607], ["H", 0.3333, 0.0, 0.2607], ["H", 0.1667, 0.1667, 0.2607], ["H", 0.3333, 0.5, 0.2607], ["H", 0.5, 0.8333, 0.2607], ["H", 0.5, 0.3333, 0.2607], ["H", 0.6667, 0.6667, 0.2607], ["H", 0.8333, 0.0, 0.2607], ["H", 0.6667, 0.1667, 0.2607], ["H", 0.8333, 0.5, 0.2607], ["H", 0.0, 0.8333, 0.2607], ["H", 0.0, 0.3333, 0.2607], ["O", 0.6564, 0.395, 0.783], ["O", 0.441, 0.762, 0.8494], ["Y", 0.0135, 0.1765, 0.6707], ["O", 0.7958, 0.1567, 0.8998], ["Y", 0.7866, 0.9707, 0.7333], ["O", 0.676, 0.7607, 0.7085], ["Y", 0.5284, 0.6383, 0.8746], ["O", 0.9357, 0.3418, 0.798], ["O", 0.3607, 0.5724, 0.6996], ["O", 0.2089, 0.1921, 0.6954], ["O", 0.4809, 0.433, 0.8529], ["Y", 0.9292, 0.1287, 0.8055], ["O", 0.7392, 0.3409, 0.8404], ["O", 0.1291, 0.467, 0.8735], ["Y", 0.8881, 0.524, 0.8029], ["Y", 0.6571, 0.9716, 0.8717], ["O", 0.8339, 0.668, 0.6409], ["Y", 0.2242, 0.3307, 0.8618], ["O", 0.5337, 0.5127, 0.6425], ["Er", 0.1351, 0.6511, 0.6721], ["O", 0.7528, 0.923, 0.7809], ["O", 0.5462, 0.2867, 0.9002], ["Er", 0.6088, 0.1773, 0.8034], ["O", 0.2385, 0.822, 0.7063], ["O", 0.4843, 0.0059, 0.8958], ["O", 0.3439, 0.1897, 0.6434], ["Er", 0.8572, 0.8165, 0.6759], ["O", 0.7488, 0.8301, 0.855], ["O", 0.2369, 0.3826, 0.8134], ["Er", 0.1733, 0.4853, 0.929], ["O", 0.9764, 0.9449, 0.7167], ["Er", 0.4514, 0.3939, 0.8036], ["Y", 0.1692, 0.1442, 0.742], ["Er", 0.8017, 0.7688, 0.8067], ["O", 0.2177, 0.9732, 0.7564], ["O", 0.1631, 0.8483, 0.9619], ["Y", 0.8838, 0.3113, 0.7428], ["O", 0.9362, 0.7238, 0.7788], ["Y", 0.4291, 0.8404, 0.9329], ["Y", 0.5295, 0.8229, 0.8022], ["O", 0.8713, 0.4588, 0.9003], ["Y", 0.751, 0.7801, 0.9353], ["O", 0.4251, 0.9485, 0.7915], ["O", 0.9348, 0.6676, 0.6935], ["Er", 0.982, 0.6497, 0.9303], ["O", 0.9744, 0.9936, 0.9642], ["O", 0.9982, 0.1821, 0.7577], ["Y", 0.3685, 0.3977, 0.6742], ["Er", 0.2767, 0.0241, 0.6766], ["Er", 0.0358, 0.7565, 0.7359], ["O", 0.8632, 0.6509, 0.8398], ["O", 0.212, 0.1368, 0.8908], ["Er", 0.7336, 0.4866, 0.6729], ["O", 0.3373, 0.1851, 0.9622], ["O", 0.3204, 0.6664, 0.6441], ["O", 0.4541, 0.121, 0.7073], ["Y", 0.9027, 0.3136, 0.8651], ["O", 0.581, 0.9465, 0.7088], ["O", 0.9675, 0.8431, 0.9104], ["Y", 0.6693, 0.1488, 0.6792], ["O", 0.6521, 0.1547, 0.7559], ["O", 0.6545, 0.8599, 0.966], ["O", 0.8414, 0.6734, 0.9644], ["O", 0.6627, 0.3441, 0.9628], ["Y", 0.2039, 0.9202, 0.8047], ["O", 0.6859, 0.8337, 0.6444], ["Y", 0.1469, 0.024, 0.9358], ["O", 0.1751, 0.346, 0.6437], ["O", 0.5178, 0.0276, 0.9628], ["O", 0.0041, 0.9976, 0.6447], ["Y", 0.5084, 0.7786, 0.6753], ["Er", 0.4171, 0.9384, 0.7403], ["O", 0.1697, 0.3346, 0.9623], ["O", 0.756, 0.3522, 0.7075], ["O", 0.5861, 0.8087, 0.9083], ["Er", 0.3895, 0.1176, 0.8692], ["O", 0.1963, 0.9022, 0.8557], ["Er", 0.1819, 0.5237, 0.7851], ["O", 0.5255, 0.542, 0.9655], ["Y", 0.7151, 0.483, 0.8714], ["O", 0.6596, 0.3063, 0.6435], ["O", 0.3434, 0.4682, 0.9044], ["O", 0.977, 0.4891, 0.644], ["Y", 0.466, 0.3915, 0.931], ["O", 0.0067, 0.5018, 0.9623], ["O", 0.3811, 0.3496, 0.7549], ["O", 0.2054, 0.7008, 0.9118], ["Y", 0.2195, 0.7053, 0.8615], ["O", 0.3224, 0.6555, 0.9635], ["O", 0.5686, 0.6287, 0.7932], ["Y", 0.568, 0.3098, 0.7363], ["O", 0.0326, 0.5422, 0.7517], ["O", 0.4969, 0.9876, 0.6469], ["Er", 0.9999, 0.9418, 0.8639], ["O", 0.0233, 0.9763, 0.8148], ["O", 0.387, 0.7009, 0.7625], ["Er", 0.4952, 0.5926, 0.7377], ["O", 0.6983, 0.0576, 0.8267], ["O", 0.3963, 0.1598, 0.8209], ["O", 0.1673, 0.8345, 0.6444], ["O", 0.8314, 0.1599, 0.6438], ["O", 0.9939, 0.1619, 0.8547], ["O", 0.5591, 0.4583, 0.7043], ["Y", 0.6583, 0.2075, 0.9262], ["O", 0.6554, 0.5867, 0.9072], ["O", 0.8684, 0.1683, 0.7046], ["O", 0.1433, 0.6628, 0.8143]]}, "structure_after_r2scan": {"lattice_angstrom": [[9.228, 5.328, 0.0], [-9.228, 5.328, 0.0], [0.0, 0.0, 45.152]], "sites_fractional": [["Si", 0.9917, 0.4935, 0.6078], ["Si", 0.1639, 0.8307, 0.607], ["Si", 0.9993, 0.9958, 0.6069], ["Si", 0.1701, 0.3359, 0.6072], ["Si", 0.3307, 0.6652, 0.6076], ["Si", 0.3345, 0.1687, 0.6066], ["Si", 0.5028, 0.5061, 0.6067], ["Si", 0.6724, 0.8338, 0.6081], ["Si", 0.4968, 0.997, 0.6093], ["Si", 0.6619, 0.3252, 0.6075], ["Si", 0.8284, 0.6603, 0.6059], ["Si", 0.833, 0.1641, 0.6074], ["C", 0.1626, 0.6631, 0.5939], ["C", 0.3321, 0.9986, 0.5939], ["C", 0.1656, 0.1655, 0.5936], ["C", 0.3336, 0.5013, 0.593], ["C", 0.5009, 0.8323, 0.595], ["C", 0.5005, 0.3353, 0.5934], ["C", 0.6679, 0.6684, 0.5922], ["C", 0.835, 0.9995, 0.5932], ["C", 0.6643, 0.1611, 0.5937], ["C", 0.8284, 0.494, 0.5929], ["C", 0.998, 0.8296, 0.5933], ["C", 1.0, 0.3319, 0.5938], ["Si", 0.1657, 0.6657, 0.5516], ["Si", 0.3334, 0.9996, 0.5516], ["Si", 0.1661, 0.1664, 0.5515], ["Si", 0.3333, 0.5003, 0.5513], ["Si", 0.5005, 0.8334, 0.5521], ["Si", 0.5004, 0.3341, 0.5515], ["Si", 0.6667, 0.6671, 0.551], ["Si", 0.8335, 0.9998, 0.5514], ["Si", 0.6659, 0.1652, 0.5517], ["Si", 0.8322, 0.4985, 0.5513], ["Si", 0.9996, 0.8327, 0.5513], ["Si", 1.0, 0.3332, 0.5516], ["C", 0.1667, 0.5, 0.5373], ["C", 0.3333, 0.8333, 0.5373], ["C", 0.1667, 1.0, 0.5373], ["C", 0.3333, 0.3333, 0.5373], ["C", 0.5, 0.6667, 0.5373], ["C", 0.5, 0.1667, 0.5373], ["C", 0.6667, 0.5, 0.5373], ["C", 0.8333, 0.8333, 0.5373], ["C", 0.6667, 1.0, 0.5373], ["C", 0.8333, 0.3333, 0.5373], ["C", 0.0, 0.6667, 0.5373], ["C", 0.0, 0.1667, 0.5373], ["Si", 0.1667, 0.5, 0.4954], ["Si", 0.3333, 0.8333, 0.4954], ["Si", 0.1667, 1.0, 0.4954], ["Si", 0.3333, 0.3333, 0.4954], ["Si", 0.5, 0.6667, 0.4954], ["Si", 0.5, 0.1667, 0.4954], ["Si", 0.6667, 0.5, 0.4954], ["Si", 0.8333, 0.8333, 0.4954], ["Si", 0.6667, 1.0, 0.4954], ["Si", 0.8333, 0.3333, 0.4954], ["Si", 0.0, 0.6667, 0.4954], ["Si", 0.0, 0.1667, 0.4954], ["C", 0.1667, 0.6667, 0.4814], ["C", 0.3333, 0.0, 0.4814], ["C", 0.1667, 0.1667, 0.4814], ["C", 0.3333, 0.5, 0.4814], ["C", 0.5, 0.8333, 0.4814], ["C", 0.5, 0.3333, 0.4814], ["C", 0.6667, 0.6667, 0.4814], ["C", 0.8333, 0.0, 0.4814], ["C", 0.6667, 0.1667, 0.4814], ["C", 0.8333, 0.5, 0.4814], ["C", 0.0, 0.8333, 0.4814], ["C", 0.0, 0.3333, 0.4814], ["Si", 0.1667, 0.6667, 0.4396], ["Si", 0.3333, 0.0, 0.4396], ["Si", 0.1667, 0.1667, 0.4396], ["Si", 0.3333, 0.5, 0.4396], ["Si", 0.5, 0.8333, 0.4396], ["Si", 0.5, 0.3333, 0.4396], ["Si", 0.6667, 0.6667, 0.4396], ["Si", 0.8333, 0.0, 0.4396], ["Si", 0.6667, 0.1667, 0.4396], ["Si", 0.8333, 0.5, 0.4396], ["Si", 0.0, 0.8333, 0.4396], ["Si", 0.0, 0.3333, 0.4396], ["C", 1.0, 0.5, 0.4258], ["C", 0.1667, 0.8333, 0.4258], ["C", 0.0, 0.0, 0.4258], ["C", 0.1667, 0.3333, 0.4258], ["C", 0.3333, 0.6667, 0.4258], ["C", 0.3333, 0.1667, 0.4258], ["C", 0.5, 0.5, 0.4258], ["C", 0.6667, 0.8333, 0.4258], ["C", 0.5, 1.0, 0.4258], ["C", 0.6667, 0.3333, 0.4258], ["C", 0.8333, 0.6667, 0.4258], ["C", 0.8333, 0.1667, 0.4258], ["Si", 1.0, 0.5, 0.3839], ["Si", 0.1667, 0.8333, 0.3839], ["Si", 0.0, 0.0, 0.3839], ["Si", 0.1667, 0.3333, 0.3839], ["Si", 0.3333, 0.6667, 0.3839], ["Si", 0.3333, 0.1667, 0.3839], ["Si", 0.5, 0.5, 0.3839], ["Si", 0.6667, 0.8333, 0.3839], ["Si", 0.5, 1.0, 0.3839], ["Si", 0.6667, 0.3333, 0.3839], ["Si", 0.8333, 0.6667, 0.3839], ["Si", 0.8333, 0.1667, 0.3839], ["C", 0.1667, 0.6667, 0.3699], ["C", 0.3333, 0.0, 0.3699], ["C", 0.1667, 0.1667, 0.3699], ["C", 0.3333, 0.5, 0.3699], ["C", 0.5, 0.8333, 0.3699], ["C", 0.5, 0.3333, 0.3699], ["C", 0.6667, 0.6667, 0.3699], ["C", 0.8333, 0.0, 0.3699], ["C", 0.6667, 0.1667, 0.3699], ["C", 0.8333, 0.5, 0.3699], ["C", 0.0, 0.8333, 0.3699], ["C", 0.0, 0.3333, 0.3699], ["H", 0.1667, 0.6667, 0.3462], ["H", 0.3333, 0.0, 0.3462], ["H", 0.1667, 0.1667, 0.3462], ["H", 0.3333, 0.5, 0.3462], ["H", 0.5, 0.8333, 0.3462], ["H", 0.5, 0.3333, 0.3462], ["H", 0.6667, 0.6667, 0.3462], ["H", 0.8333, 0.0, 0.3462], ["H", 0.6667, 0.1667, 0.3462], ["H", 0.8333, 0.5, 0.3462], ["H", 0.0, 0.8333, 0.3462], ["H", 0.0, 0.3333, 0.3462], ["Si", 0.0008, 0.5006, 0.9983], ["Si", 0.1664, 0.835, 0.9981], ["Si", 0.9963, 0.9983, 0.9996], ["Si", 0.1691, 0.3312, 0.9984], ["Si", 0.33, 0.6619, 0.9994], ["Si", 0.3346, 0.1705, 0.9985], ["Si", 0.5054, 0.5094, 0.9999], ["Si", 0.6613, 0.8361, 0.0001], ["Si", 0.5011, 0.003, 0.9984], ["Si", 0.6664, 0.339, 0.9981], ["Si", 0.836, 0.6675, 0.9999], ["Si", 0.8344, 0.1684, 0.0079], ["C", 0.1656, 0.6674, 0.0128], ["C", 0.3347, 0.0027, 0.0123], ["C", 0.1654, 0.1649, 0.0131], ["C", 0.3331, 0.4989, 0.0137], ["C", 0.495, 0.8338, 0.0135], ["C", 0.5006, 0.3369, 0.013], ["C", 0.6714, 0.6733, 0.0141], ["C", 0.8317, 0.0004, 0.0144], ["C", 0.6669, 0.1701, 0.013], ["C", 0.8343, 0.4996, 0.0132], ["C", 0.0012, 0.8348, 0.0137], ["C", 0.0029, 0.3353, 0.0132], ["Si", 0.1662, 0.6673, 0.055], ["Si", 0.333, 0.9998, 0.0548], ["Si", 0.1671, 0.1663, 0.0551], ["Si", 0.3334, 0.4994, 0.0553], ["Si", 0.4979, 0.8326, 0.0553], ["Si", 0.5, 0.3343, 0.0551], ["Si", 0.6674, 0.6677, 0.0556], ["Si", 0.8332, 0.9992, 0.0566], ["Si", 0.6659, 0.1672, 0.0562], ["Si", 0.8335, 0.5002, 0.0552], ["Si", 0.0008, 0.8336, 0.0554], ["Si", 0.0013, 0.3344, 0.0562], ["C", 0.1667, 0.5, 0.0696], ["C", 0.3333, 0.8333, 0.0696], ["C", 0.1667, 1.0, 0.0696], ["C", 0.3333, 0.3333, 0.0696], ["C", 0.5, 0.6667, 0.0696], ["C", 0.5, 0.1667, 0.0696], ["C", 0.6667, 0.5, 0.0696], ["C", 0.8333, 0.8333, 0.0696], ["C", 0.6667, 1.0, 0.0696], ["C", 0.8333, 0.3333, 0.0696], ["C", 0.0, 0.6667, 0.0696], ["C", 0.0, 0.1667, 0.0696], ["Si", 0.1667, 0.5, 0.1115], ["Si", 0.3333, 0.8333, 0.1115], ["Si", 0.1667, 1.0, 0.1115], ["Si", 0.3333, 0.3333, 0.1115], ["Si", 0.5, 0.6667, 0.1115], ["Si", 0.5, 0.1667, 0.1115], ["Si", 0.6667, 0.5, 0.1115], ["Si", 0.8333, 0.8333, 0.1115], ["Si", 0.6667, 1.0, 0.1115], ["Si", 0.8333, 0.3333, 0.1115], ["Si", 0.0, 0.6667, 0.1115], ["Si", 0.0, 0.1667, 0.1115], ["C", 0.1667, 0.6667, 0.1255], ["C", 0.3333, 0.0, 0.1255], ["C", 0.1667, 0.1667, 0.1255], ["C", 0.3333, 0.5, 0.1255], ["C", 0.5, 0.8333, 0.1255], ["C", 0.5, 0.3333, 0.1255], ["C", 0.6667, 0.6667, 0.1255], ["C", 0.8333, 0.0, 0.1255], ["C", 0.6667, 0.1667, 0.1255], ["C", 0.8333, 0.5, 0.1255], ["C", 0.0, 0.8333, 0.1255], ["C", 0.0, 0.3333, 0.1255], ["Si", 0.1667, 0.6667, 0.1673], ["Si", 0.3333, 0.0, 0.1673], ["Si", 0.1667, 0.1667, 0.1673], ["Si", 0.3333, 0.5, 0.1673], ["Si", 0.5, 0.8333, 0.1673], ["Si", 0.5, 0.3333, 0.1673], ["Si", 0.6667, 0.6667, 0.1673], ["Si", 0.8333, 0.0, 0.1673], ["Si", 0.6667, 0.1667, 0.1673], ["Si", 0.8333, 0.5, 0.1673], ["Si", 0.0, 0.8333, 0.1673], ["Si", 0.0, 0.3333, 0.1673], ["C", 1.0, 0.5, 0.1811], ["C", 0.1667, 0.8333, 0.1811], ["C", 0.0, 0.0, 0.1811], ["C", 0.1667, 0.3333, 0.1811], ["C", 0.3333, 0.6667, 0.1811], ["C", 0.3333, 0.1667, 0.1811], ["C", 0.5, 0.5, 0.1811], ["C", 0.6667, 0.8333, 0.1811], ["C", 0.5, 1.0, 0.1811], ["C", 0.6667, 0.3333, 0.1811], ["C", 0.8333, 0.6667, 0.1811], ["C", 0.8333, 0.1667, 0.1811], ["Si", 1.0, 0.5, 0.2231], ["Si", 0.1667, 0.8333, 0.2231], ["Si", 0.0, 0.0, 0.2231], ["Si", 0.1667, 0.3333, 0.2231], ["Si", 0.3333, 0.6667, 0.2231], ["Si", 0.3333, 0.1667, 0.2231], ["Si", 0.5, 0.5, 0.2231], ["Si", 0.6667, 0.8333, 0.2231], ["Si", 0.5, 1.0, 0.2231], ["Si", 0.6667, 0.3333, 0.2231], ["Si", 0.8333, 0.6667, 0.2231], ["Si", 0.8333, 0.1667, 0.2231], ["C", 0.1667, 0.6667, 0.237], ["C", 0.3333, 0.0, 0.237], ["C", 0.1667, 0.1667, 0.237], ["C", 0.3333, 0.5, 0.237], ["C", 0.5, 0.8333, 0.237], ["C", 0.5, 0.3333, 0.237], ["C", 0.6667, 0.6667, 0.237], ["C", 0.8333, 0.0, 0.237], ["C", 0.6667, 0.1667, 0.237], ["C", 0.8333, 0.5, 0.237], ["C", 0.0, 0.8333, 0.237], ["C", 0.0, 0.3333, 0.237], ["H", 0.1667, 0.6667, 0.2607], ["H", 0.3333, 0.0, 0.2607], ["H", 0.1667, 0.1667, 0.2607], ["H", 0.3333, 0.5, 0.2607], ["H", 0.5, 0.8333, 0.2607], ["H", 0.5, 0.3333, 0.2607], ["H", 0.6667, 0.6667, 0.2607], ["H", 0.8333, 0.0, 0.2607], ["H", 0.6667, 0.1667, 0.2607], ["H", 0.8333, 0.5, 0.2607], ["H", 0.0, 0.8333, 0.2607], ["H", 0.0, 0.3333, 0.2607], ["O", 0.658, 0.3642, 0.7835], ["O", 0.4424, 0.7363, 0.8487], ["Y", 0.0225, 0.1692, 0.6697], ["O", 0.7927, 0.1315, 0.8998], ["Y", 0.7891, 0.9402, 0.7333], ["O", 0.6829, 0.7309, 0.7076], ["Y", 0.5333, 0.616, 0.8739], ["O", 0.9443, 0.3184, 0.7965], ["O", 0.3661, 0.5301, 0.701], ["O", 0.2098, 0.1594, 0.6944], ["O", 0.4822, 0.406, 0.8524], ["Y", 0.9316, 0.1017, 0.8052], ["O", 0.7433, 0.3119, 0.8405], ["O", 0.1313, 0.4469, 0.874], ["Y", 0.8909, 0.4977, 0.8021], ["Y", 0.657, 0.9483, 0.8709], ["O", 0.8181, 0.6489, 0.6419], ["Y", 0.2283, 0.3115, 0.8617], ["O", 0.5082, 0.5278, 0.6426], ["Er", 0.1415, 0.6505, 0.6705], ["O", 0.7569, 0.8939, 0.7809], ["O", 0.5443, 0.263, 0.9], ["Er", 0.611, 0.1494, 0.8031], ["O", 0.2478, 0.8078, 0.7055], ["O", 0.4822, 0.9828, 0.8938], ["O", 0.3404, 0.1766, 0.6427], ["Er", 0.8697, 0.805, 0.6759], ["O", 0.7536, 0.8088, 0.8541], ["O", 0.2456, 0.3629, 0.8128], ["Er", 0.1829, 0.4777, 0.9295], ["O", 0.9781, 0.9117, 0.7193], ["Er", 0.4558, 0.3695, 0.8033], ["Y", 0.173, 0.1137, 0.7409], ["Er", 0.808, 0.744, 0.8067], ["O", 0.2229, 0.9443, 0.7563], ["O", 0.1616, 0.8381, 0.9614], ["Y", 0.8944, 0.2847, 0.7432], ["O", 0.9274, 0.69, 0.7769], ["Y", 0.4358, 0.8303, 0.9326], ["Y", 0.5343, 0.7948, 0.8016], ["O", 0.8687, 0.4351, 0.9014], ["Y", 0.7496, 0.7631, 0.935], ["O", 0.432, 0.9236, 0.79], ["O", 0.9523, 0.661, 0.6927], ["Er", 0.9836, 0.6354, 0.9302], ["O", 0.9762, 0.9865, 0.9636], ["O", 0.0017, 0.1512, 0.7573], ["Y", 0.384, 0.365, 0.6742], ["Er", 0.3039, 0.0105, 0.6738], ["Er", 0.0443, 0.7385, 0.7359], ["O", 0.8624, 0.6211, 0.8388], ["O", 0.2108, 0.1122, 0.8887], ["Er", 0.7653, 0.4714, 0.6745], ["O", 0.3322, 0.1754, 0.9619], ["O", 0.3227, 0.6674, 0.6441], ["O", 0.4662, 0.1001, 0.7078], ["Y", 0.9064, 0.2904, 0.8662], ["O", 0.5785, 0.9113, 0.7072], ["O", 0.9681, 0.8258, 0.9097], ["Y", 0.6713, 0.1191, 0.6796], ["O", 0.6612, 0.1289, 0.7558], ["O", 0.6551, 0.8515, 0.9647], ["O", 0.8446, 0.6637, 0.9639], ["O", 0.6594, 0.3353, 0.9621], ["Y", 0.2151, 0.8993, 0.8048], ["O", 0.6909, 0.8368, 0.6446], ["Y", 0.1454, 0.0096, 0.9353], ["O", 0.1826, 0.3412, 0.6438], ["O", 0.5175, 0.0193, 0.962], ["O", 0.9976, 0.987, 0.6441], ["Y", 0.5101, 0.7287, 0.675], ["Er", 0.4244, 0.9153, 0.739], ["O", 0.165, 0.3276, 0.9626], ["O", 0.7715, 0.3273, 0.7075], ["O", 0.5827, 0.7851, 0.9073], ["Er", 0.39, 0.0958, 0.869], ["O", 0.1994, 0.8816, 0.8553], ["Er", 0.1868, 0.5034, 0.7849], ["O", 0.5257, 0.5352, 0.9645], ["Y", 0.7155, 0.4562, 0.8708], ["O", 0.6539, 0.3053, 0.6436], ["O", 0.3464, 0.4491, 0.9045], ["O", 0.974, 0.4872, 0.6442], ["Y", 0.4743, 0.377, 0.9317], ["O", 0.0079, 0.494, 0.9621], ["O", 0.3924, 0.3248, 0.7543], ["O", 0.2039, 0.6844, 0.9118], ["Y", 0.223, 0.6855, 0.8618], ["O", 0.3226, 0.648, 0.9632], ["O", 0.5764, 0.6007, 0.7942], ["Y", 0.5815, 0.2883, 0.7364], ["O", 0.0414, 0.5203, 0.7516], ["O", 0.486, 0.9949, 0.6463], ["Er", 0.0053, 0.9239, 0.8634], ["O", 0.0261, 0.9491, 0.8146], ["O", 0.3938, 0.6692, 0.7621], ["Er", 0.5009, 0.5609, 0.7377], ["O", 0.7001, 0.0311, 0.8256], ["O", 0.403, 0.1339, 0.8207], ["O", 0.1623, 0.8281, 0.644], ["O", 0.8375, 0.1598, 0.6438], ["O", 0.997, 0.1392, 0.8544], ["O", 0.5791, 0.436, 0.7033], ["Y", 0.6674, 0.1985, 0.9263], ["O", 0.6609, 0.5674, 0.9065], ["O", 0.8701, 0.135, 0.7044], ["O", 0.1495, 0.6406, 0.8139]]}, "definitions": "The barrier for holes is the channel's valence edge less the insulator's, and that for electrons is the insulator's conduction edge less the channel's. By our own rule, the glass's valence edge passes over one filled level for every 20 anions, which in oxides usually puts it 0.2 to 0.7 eV under the highest, and with nitrogen can put it further. Its conduction edge passes over up to as many empty levels that are spread over fewer than ten atoms.", "run_times": ["r²SCAN and HSE06 on the channel's crystal in our DFT code (8 atoms): 8 s on 16 vCPUs (Intel Xeon).", "melt, quench and vibrations of the glass with PET-MAD, 6 runs (100 atoms): 2,174 to 2,250 s each on 4 vCPUs (AMD EPYC).", "r²SCAN relaxation of the glass in our DFT code, 6 runs (100 atoms): 109 to 441 s each on 16 vCPUs (AMD EPYC, Intel Xeon).", "levels of the glass in our DFT code, once with HSE06 and twice with dielectric-dependent PBE0, 6 runs (100 atoms): 219 to 550 s each on 16 vCPUs (AMD EPYC, Intel Xeon).", "melt and quench of the insulator on the channel with PET-MAD, 10 runs (275 atoms): 1,097 to 1,901 s each on 16 vCPUs (AMD EPYC).", "r²SCAN relaxation of the stack in our DFT code, 10 runs (371 atoms): 207 to 503 s each on 16 vCPUs (AMD EPYC, Intel Xeon)."]}